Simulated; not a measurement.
{"formula": "(NH4)2PuCl6", "space_group": "Fm-3m", "property": "Bader charges", "method": {"name": "r²SCAN+rVV10, with Bader's analysis of the density", "program": "our DFT code", "known_error": "In our tests on over 100 crystals, our DFT code's and VASP's mean charges of an element differed by 0.01 e in the median, and by about 0.3 e at most, in perchlorates, where our DFT code's match a calculation with all the electrons."}, "notes": ["A Bader charge is not an oxidation state: in a salt it's usually smaller, and in an alloy it also counts how the atoms share the space.", "Our own script averages the atoms' charges, and gives any maximum of the density on a bond between two like atoms of a non-metal or metalloid to those atoms.", "The values leave out spin–orbit coupling.", "The remaining notes are on the crystal's structure and ground state.", "A partly filled 5f shell has several states in r²SCAN, and a calculation can end in one that is up to 0.1 eV per atom above the lowest, with another gap and another ranking of the magnetic orders.", "r²SCAN puts the filled 5f levels of plutonium too high and the empty ones too low, so the real gap may be much wider than r²SCAN's, as it was by 1.5 to 2 eV in our tests of three dioxides.", "r²SCAN+rVV10 can choose the wrong magnetic order, or give one to a crystal that really has none."], "caution": "The crystal's structure or ground state is in some doubt; see the notes after the results.", "structure": {"cell": {"a": 10.142}, "sites": [["N", "8c", 0.25, 0.25, 0.25], ["H", "32f", 0.3084, 0.3084, 0.3084], ["Pu", "4a", 0, 0, 0], ["Cl", "24e", 0.2544, 0, 0]], "relaxed_in": "r²SCAN+rVV10", "starting_structure": "a calculated one, made by putting other elements into a structure from the Materials Project or the Crystallography Open Database and relaxing it with the learned potential PET-OMat"}, "values": {"mean_charges_e": {"N": -1.14, "H": 0.5, "Pu": 2.18, "Cl": -0.65}, "mean_basin_volumes_Å3": {"N": 15.9, "H": 3.1, "Pu": 17.6, "Cl": 31.1}}, "ground_state": {"method": "r²SCAN+rVV10", "program": "our DFT code", "energy_above_hull_meV_per_atom": 1, "magnetic_order": "antiferromagnetic"}, "notes_on_the_results": {"notes": ["The remaining notes are on the crystal's structure and ground state.", "The ground state's moments on plutonium are the spins alone, without the orbital moments that spin–orbit coupling brings. The real moments on plutonium, and their order, may be quite different, or they may vanish.", "In its magnetic order, a distortion strains the crystal by up to 0.7% and shifts atoms by up to 0.01 Å, which is averaged out in the structure that is given."]}, "run_times": {"this_property": ["Our DFT code, r²SCAN+rVV10 single point with Bader charges (34 atoms, 108 k-points, spin-polarised): 44 s on 16 vCPUs (Intel Xeon)."]}}